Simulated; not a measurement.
{"film": "Ru", "face": "Ru(0001)", "precursor": "Ru(Me-amd)2(CO)2", "co_reactants": ["NH3"], "abbreviations": {"HMe-amd": "N,N'-dimethylacetamidine, C4H10N2", "Me-amd": "N,N'-dimethylacetamidinate, C4H9N2"}, "about": "A calculated cycle of thermal atomic layer deposition (ALD), in growth on one face of the film itself, so it says nothing of nucleation on another material. Its values are calculated, and use a measurement only where they say so. The precursor and the process may never have been tried, and volatility wasn't calculated. * marks an adsorbed species, (g) a gas and (s) a solid. Formulas show which atoms are joined, and no multiple bonds.", "caveat": "In rev-vdW-DF2's tests of this slab with Cl, CO and an adatom, a finer k-mesh than the energies' moved an energy of adsorption by up to 0.01 eV (0.5%), a wider cell (where the site was the same) by 0.01 eV (0.6%), and more held layers by 0.07 eV (3.3%), where the percentages are of those energies' mean size.", "series": ["Thermal ALD on Ru(0001) with NH3, in which the metal's precursor changes", "Thermal ALD on Ru(0001) from Ru(Me-amd)2(CO)2, in which the co-reactant changes", "Thermal ALD from Ru(Me-amd)2(CO)2 and NH3, in which the film or its face changes"], "conditions": "Ru(Me-amd)2(CO)2 at 10 Pa for 2 s, then NH3 at 100 Pa for 10 s, each followed by 5 s in vacuum.", "method": {"slab": "The slab was cut from the crystal at rev-vdW-DF2's lattice (a = 2.711, c = 4.276 Å), and is 6.4 Å thick, with its lowest 50% of atoms held.", "dft": "Plane-wave PAW DFT in our DFT code. Each adsorbed fragment and each step was calculated alone on a slab about 11 to 14 Å wide. Learned potentials proposed poses and paths, and rev-vdW-DF2 gave the structures and the adsorbates' harmonic vibrations. r²SCAN+rVV10, optB88-vdW and RPBE are single points on those. optB88-vdW is close kin to rev-vdW-DF2, so their agreement shows little. RPBE has no dispersion, and can leave a molecule unbound on those structures, which acts as a false barrier to its landing, so its kinetics means little for bulky precursors.", "network": "The steps were listed by rule: the loss of each ligand, the scissions of small fragments, chosen transfers of H and of ligands, and the ways to volatile products. A step outside that list may be faster. A metal complex or silane that any of our cycles doses is taken only in the pose in which it lands, even where a step makes it on the face. Some have a form that is lower by 0.2 to about 2 eV, so such a step can be far too slow. A larger ligand breaks down only by the one or two routes that a rough search with the learned potential PET-MAD found easiest, and takes H in one order. That choice matters: for one Ru precursor, adding other cycles' carbon fragments cut the growth 7 to 600 times, and the precursor's own deposition thousands of times.", "rates": "Harmonic transition-state theory, on the adsorbates' own modes less a saddle's lowest, with those under 50 cm⁻¹ raised to that, and ideal gases with their full entropy. There's no tunnelling, and equivalent paths count once. Diffusion and a molecule's landing in its adsorbed state are assumed to have no barrier. An atom joins or leaves a solid, with no barrier, as a bare adatom. On a flat face a lone one usually lies well above the solid, so the last ligand may leave more easily at a real step or island. A metal atom can also do so with one of the face's O, as at a kink, and in a further run with one halogen. Either can give etching, which may or may not be real. Where DFT's layers of a compound film's own elements, or of Al or Zn, gather into islands, atoms also pass straight between those and the solids, which can speed etching as well as growth, though a step's values are a lone adatom's. Other atoms first have to leave theirs.", "simulation": "Our own mean-field rate equations, with 15 sites a nm² and nothing fitted to measurements, ran from the clean face for up to 100 cycles. Residues can go on building up for thousands, so even a growth that isn't marked as still changing may later fall, or stop. By-products never return, one with a metal, Si or B but no C or H leaves no faster than its vapour pressure in that functional allows (where it isn't also a reactant, and the calculated solids and 100 Pa of O2 can make it up; RPBE's is often many powers of ten above the others', and can give false etching), and the face keeps its structure. In a cycle, residues stay on top and block the face, and a solid that their chemical potentials favour is only noted. The precursor was also run by itself, on the steps that all its cycles on this face share, and once more with its metal's carbides, nitrides, oxides and phosphides free to grow and one atomic layer of the film within reach. Any carbon of its own can also become graphite, with no barrier, in a third such run, and in no other. In those three its own O, and its N except on a nitride, are crowded as its other fragments are. No other solid has a surface of its own, so the model can miss the growth of an oxide that ends a real window. The cycles ended sooner only where they repeated exactly, or were very slow to integrate. Any others are marked as still changing if their deposit varied by over 5% plus 0.005 atoms a nm² in the last 30, unless they swing. A swing's mean can depend on the time steps. Bare foreign adatoms that are under 1e-20 a site name no solid, unless the face also holds islands of them, or bare carbon chains.", "crowding": "A fragment's binding weakens as in DFT's layers of it, or of one with the same two or more atoms other than H, and steeply beyond the densest, which a small cell can make too sharp for a large ligand. Any other, and NH3, is raised by the layer's spreading pressure times its van der Waals footprint, and if it's volatile by at most its binding. Any attraction in DFT's layers is left out, unless single atoms gather into islands. A gas with a calculated vapour pressure counts as volatile above 1e-4 Pa, a sharp switch that can itself start or stop the growth. Only this cycle's own layers lend their curves, so another cycle on this face may crowd the same fragment differently. A molecule that may lie on top of the layer takes almost no room, so one that evaporates slowly can pile up past a layer. A metal complex's saddle is raised as its reactants are, and any other by the mean of its two sides. There are no hydrogen bonds between unlike species, so NH3 and H2O are hindered too much. In 5678 of our rev-vdW-DF2 calculations of a fragment or a saddle in a layer of another, made after this rule was chosen, the mean rise was 0.52 eV, and 0.80 eV by this rule, whose mean error was 0.50 eV (77% of the rises' mean size). 40% of those layers were of O, CO, Cl or F, and 75% on pure metals. A full layer can jam, since a step's products need their whole size in it, which can give a false lack of growth. Growth can be very sensitive to those sizes: making one residue 7% smaller cut one cycle's a hundredfold, and giving fragments that differ only in H their own sizes, in place of one, moved some onsets by over 200 K, in several functionals alike. The model also assumes that H crowds only H, that bare metal atoms crowd only each other, that a co-reactant's own O, N, halogen, Si, B, Al or Zn species crowd only each other (but for O beside a halide or oxide precursor), and that all the rest crowd each other. In DFT's layers those groups do crowd each other. The assumption stands in for a real layer's defects and for reactions on top of it, so the groups' amounts can add up to more than a real face holds. One further run has a single group. Where a layer was calculated in two cells, and its lone fragment binds more strongly in the wider one than in the narrower, that gain counts as part of the crowding here, also for the fragments that take its curve, and so isn't in the printed steps."}, "checks_against_measurements": ["This model missed our pass mark against published processes (70% of each outcome right, and temperatures within 50 K, better than guessing their median and 75% in order). So did an earlier version, whose cases guided its changes. It ran at its own doses, on flat faces, and is fitted to no case, but wasn't built blind to any. Growth counted, self-limited or not, at any temperature that the paper tried, unless one foreign solid stayed favoured. The figures are rev-vdW-DF2's. Its new cases are too few for a pass. Of 6 processes that grew the metal, it grew it in 3, but all of those are just old cases with one more dose. In 6 that grew an oxide or a nitride, it grew no metal, but nothing else either. For 7 precursors, its temperatures of decomposition were a mean 219 K from the published ones (42% of the absolute temperature; +162 K with its sign), or 120 K (23%; +40 K) if their carbon can become graphite, against 85 K for guessing their median. Many of the published ones are only upper bounds, and one is disputed. On the old cases, which are no test of the changes, it grew the metal in 19 of the 24 that did (RPBE in 4, and rev-vdW-DF2 in 2 if every adsorbate crowds every other), and wrongly in 3 of the 11 that didn't. It was off by 78 K (16%; +58 K) in 18 lowest reported temperatures of growth, against 47 K for guessing, and by 267 K (50%; +255 K) in 8 of decomposition, or 126 K (24%; +37 K) with graphite, against 86 K. Temperatures outside 50 to 650 °C count as those ends, and without graphite 9 of the 15 precursors didn't decompose below 650 °C. Most of the processes that grew the metal burn the ligands of Ru, Rh or Ir, and none confirms the model's growth from a chloride, or of a silicide or an aluminide.", "Against the tabulated enthalpies of 26 whole reactions of 12 precursors (halides, carbonyls and RuO₄), for each molecule of precursor, the mean absolute error was 1.57 eV (47% of the mean size) in rev-vdW-DF2, 1.59 (47%) in r²SCAN+rVV10, 1.94 (57%) in optB88-vdW and 1.76 (52%) in RPBE. Every one was too far uphill in every method, so the methods' spread doesn't show this error. VASP repeated three of them in all but RPBE, and was a further 0.05 to 0.36 eV uphill (2% to 13% of the error). In rev-vdW-DF2, 93 differences between them of over 0.3 eV (5.1 on average) were 15% off, and 95% had the right sign. So rev-vdW-DF2 missed our pass mark (0.5 eV and 15%). For 3 that burn two precursors' ligands, the mean absolute error was 5.53 eV (8.9% of the mean size) in rev-vdW-DF2, 4.46 (7.1%) in r²SCAN+rVV10, 5.67 (9.1%) in optB88-vdW and 4.88 (7.8%) in RPBE. So rev-vdW-DF2 missed our pass mark (the same).", "Against 15 barriers of small molecules on Ru, Rh, Ir and NiAl, derived from measurements (three are those of functionals that match molecular beams, one of them RPBE), the mean absolute error was 0.41 eV (46% of the mean size) in rev-vdW-DF2, 0.50 (55%) in r²SCAN+rVV10, 0.35 (39%) in optB88-vdW and 0.16 (18%) in RPBE. On average rev-vdW-DF2 put the 7 from the gas 0.56 eV (77%) too low, the 5 splittings on the surface 0.29 eV (31%) too low and the 3 recombinations 0.28 eV (22%) too high. In rev-vdW-DF2, 29 differences between them of over 0.2 eV (0.87 on average) were 58% off, and 86% had the right sign. So rev-vdW-DF2 missed our pass mark (0.2 eV and 25%, with differences under 50% off and 85% right in sign). RPBE met it. Trends between faces are barely tested. No measured case had a halogen, a precursor or a large ligand, or was on Mo or a silicide.", "Against 9 binding energies of H, O and small molecules on Ru, Rh and Ir, derived from measurements, the mean absolute error was 0.33 eV (29% of the mean size) in rev-vdW-DF2, 0.49 (43%) in r²SCAN+rVV10, 0.33 (29%) in optB88-vdW and 0.29 (25%) in RPBE. In rev-vdW-DF2, all of them were too strong. RPBE's error is mostly that of NH₃ and two alkanes, which it binds too weakly or not at all. In rev-vdW-DF2, 7 differences between them of over 0.2 eV (0.61 on average) were 25% off, and 100% had the right sign. So rev-vdW-DF2 missed our pass mark (0.2 eV and 25%, with differences under 50% off and 85% right in sign). Trends between faces are barely tested. No measured case had a halogen, a precursor or a large ligand, or was on Mo or a compound."], "this_network": {"fragments": 88, "steps": {"with a saddle": 144, "with no saddle on their lowest proposed path": 3, "with an estimated top": 1}, "layers": 17}, "how_steps_are_given": "Each functional's list is the reaction energy and the barrier (electronic, in eV), and log10 of the rate constant per second at 200, 300 and 400 °C. All are for the bare face, and count from reactants that lie apart, so crowding changes them. A rate is the constant times each reactant's coverage, and a landing's is for one site at its dose's pressure. The bonds and the prefactor are rev-vdW-DF2's, and the prefactor goes with the electronic barrier at 300 °C. The lists of fastest steps rank only scissions, chosen transfers and desorption, and not additions or most other reverse steps, which may be faster.", "cycle": {"simulation": "rev-vdW-DF2's at 350 °C", "outcome": "self-limited growth", "its last cycle's balance for each Ru atom, to two figures, without traces but with side reactions, which an endless supply of gas can make huge": "Ru(Me-amd)2(CO)2(g) + 4 NH3(g) → Ru(s) + 8 HCN(g) + 2 CO(g) + 11 H2(g)", "route": "One closed route along that cycle's net flows, for one unit of Ru. Others run beside it, so its net reaction needn't be the balance.", "net": {"reaction": "Ru(Me-amd)2(CO)2(g) + 4 NH3(g) → Ru(s) + 8 HCN(g) + 2 CO(g) + 11 H2(g)", "electronic energy, and free energy at 200, 300 and 400 °C with each gas at 1 bar, in eV": {"rev-vdW-DF2": [18.04, 4.71, 2.54, 0.35], "r²SCAN+rVV10": [19.9, 6.57, 4.4, 2.21], "optB88-vdW": [17.36, 4.03, 1.86, -0.34], "RPBE": [15.8, 2.47, 0.29, -1.9]}, "agreement": "The functionals agree on the sign at 300 °C, where they differ by up to 4.11 eV, or 181% of its mean size.", "by_other_methods": {"about": "Enthalpy at 298 K, partly from measurement. The gases and the solid's free atoms are in each method, in Gaussians, with rev-vdW-DF2's vibrations. The atoms condense by their elements' measured enthalpies of sublimation (CRC Handbook, 2000), and a compound forms from its elements in rev-vdW-DF2. It has no spin–orbit coupling, whose lowering of a heavy atom would put deposition further downhill. No rate or simulation uses it. Against the tabulated enthalpies of 12 reductions of gaseous halides and oxides by H₂, the mean absolute error was 0.46 eV (20% of the mean size) in ωB97M-V, 0.55 (23%) in ωB97M(2) and 0.35 (15%) in CCSD(T). So ωB97M-V missed our pass mark (0.5 eV and 15%). On the 26 reactions by which the slabs' methods were checked, the mean absolute error was 0.72 eV (21% of the mean size) in ωB97M-V, 0.85 (25%) in ωB97M(2) and 0.32 (9.4%) in CCSD(T). On the 3 that burn ligands, the mean absolute error was 1.68 eV (2.7% of the mean size) in ωB97M-V, 1.68 (2.7%) in ωB97M(2) and 0.32 (2.1%) in CCSD(T) (on the 1 that gave a value). No scored case had Rh or Ir.", "enthalpy_at_25_°C_eV": {"CCSD(T)": 13.21, "ωB97M-V": 13.91, "ωB97M(2)": 14.01}}}, "doses": [{"dose": "Ru(Me-amd)2(CO)2", "sum": "Ru(Me-amd)2(CO)2(g) → Ru(s) + 4 HCN(g) + 2 CO(g) + 6 H2(g) + 2 CHC*", "steps": [{"step": "Ru(Me-amd)2(CO)2(g) → Ru(Me-amd)2(CO)2*", "rev-vdW-DF2": [-4.72, 0.0, 3.6, 3.6, 3.6], "r²SCAN+rVV10": [-5.53, 0.0, 3.6, 3.6, 3.6], "optB88-vdW": [-4.61, 0.0, 3.6, 3.6, 3.6], "RPBE": [-0.78, 0.0, 0.0, -1.4, -2.3]}, {"step": "Ru(Me-amd)2(CO)2* → Ru(Me-amd)(CO)2* + Me-amd*", "note": "Its top is the highest of several saddles.", "rev-vdW-DF2": [-0.67, 0.33, 10.3, 10.9, 11.4], "r²SCAN+rVV10": [-0.61, 0.4, 9.6, 10.3, 10.9], "optB88-vdW": [-0.58, 0.22, 11.4, 11.9, 12.2], "RPBE": [-0.78, 0.0, 13.0, 13.1, 13.1], "bonds_at_the_saddle": "Ru–N 2.71 Å", "log10_prefactor": 13.8}, {"step": "Ru(Me-amd)(CO)2* → Ru(Me-amd)(CO)* + CO*", "rev-vdW-DF2": [0.04, 0.51, 7.8, 8.8, 9.5], "r²SCAN+rVV10": [0.01, 0.49, 8.0, 9.0, 9.6], "optB88-vdW": [-0.08, 0.45, 8.4, 9.3, 9.9], "RPBE": [-0.53, 0.31, 9.9, 10.5, 10.9], "bonds_at_the_saddle": "Ru–O 2.88 Å", "log10_prefactor": 13.2}, {"step": "Ru(Me-amd)(CO)* → Ru(CO)* + Me-amd*", "rev-vdW-DF2": [0.25, 0.49, 8.0, 8.9, 9.6], "r²SCAN+rVV10": [0.22, 0.5, 7.9, 8.8, 9.4], "optB88-vdW": [0.31, 0.5, 8.0, 8.9, 9.5], "RPBE": [0.23, 0.44, 8.6, 9.4, 9.9], "bonds_at_the_saddle": "Ru–N 3.60 Å", "log10_prefactor": 13.2}, {"step": "Me-amd* → CH3NC(CH3)NCH2* + H*", "times": "2", "rev-vdW-DF2": [-0.42, 0.44, 10.0, 10.6, 11.1], "r²SCAN+rVV10": [-0.42, 0.48, 9.7, 10.3, 10.8], "optB88-vdW": [-0.33, 0.54, 9.0, 9.8, 10.4], "RPBE": [-0.32, 0.51, 9.3, 10.0, 10.5], "bonds_at_the_saddle": "C–H 1.50 Å", "log10_prefactor": 14.5}, {"step": "CH3NC(CH3)NCH2* → CH3NC(CH3)NCH* + H*", "times": "2", "rev-vdW-DF2": [-0.17, 0.47, 9.4, 10.0, 10.5], "r²SCAN+rVV10": [-0.23, 0.43, 9.7, 10.3, 10.8], "optB88-vdW": [-0.07, 0.56, 8.4, 9.2, 9.8], "RPBE": [-0.11, 0.51, 8.9, 9.7, 10.2], "bonds_at_the_saddle": "C–H 1.53 Å", "log10_prefactor": 14.1}, {"step": "CH3NC(CH3)NCH* → CH3NC(CH3)NC* + H*", "times": "2", "rev-vdW-DF2": [-0.12, 0.59, 8.0, 8.8, 9.5], "r²SCAN+rVV10": [-0.23, 0.51, 8.7, 9.5, 10.0], "optB88-vdW": [-0.08, 0.63, 7.4, 8.4, 9.1], "RPBE": [-0.24, 0.55, 8.4, 9.2, 9.7], "bonds_at_the_saddle": "C–H 1.45 Å", "log10_prefactor": 14.0}, {"step": "CH3NC(CH3)NC* → CH2NC(CH3)NC* + H*", "times": "2", "rev-vdW-DF2": [-0.36, 0.4, 10.1, 10.6, 10.9], "r²SCAN+rVV10": [-0.37, 0.43, 9.8, 10.3, 10.7], "optB88-vdW": [-0.26, 0.5, 9.0, 9.7, 10.2], "RPBE": [-0.19, 0.55, 8.5, 9.3, 9.8], "bonds_at_the_saddle": "C–H 1.55 Å", "log10_prefactor": 14.1}, {"step": "CH2NC(CH3)NC* → CHNC(CH3)NC* + H*", "times": "2", "rev-vdW-DF2": [-0.36, 0.27, 11.5, 11.8, 12.0], "r²SCAN+rVV10": [-0.37, 0.27, 11.5, 11.8, 12.0], "optB88-vdW": [-0.26, 0.36, 10.5, 10.9, 11.3], "RPBE": [-0.25, 0.36, 10.5, 11.0, 11.3], "bonds_at_the_saddle": "C–H 1.59 Å", "log10_prefactor": 14.1}, {"step": "CHNC(CH3)NC* → CNC(CH3)NC* + H*", "times": "2", "rev-vdW-DF2": [-0.25, 0.38, 10.2, 10.7, 11.0], "r²SCAN+rVV10": [-0.33, 0.17, 12.4, 12.5, 12.6], "optB88-vdW": [-0.22, 0.47, 9.2, 9.8, 10.3], "RPBE": [-0.37, 0.57, 8.1, 8.9, 9.6], "bonds_at_the_saddle": "C–H 1.50 Å", "log10_prefactor": 14.0}, {"step": "CNC(CH3)NC* → CNC(CH2)NC* + H*", "times": "2", "rev-vdW-DF2": [0.04, 0.83, 4.1, 5.4, 6.3], "r²SCAN+rVV10": [-0.16, 0.68, 5.8, 6.7, 7.5], "optB88-vdW": [0.24, 1.04, 2.0, 3.6, 4.8], "RPBE": [0.69, 1.44, -2.3, 0.1, 1.8], "bonds_at_the_saddle": "C–H 1.53 Å", "log10_prefactor": 12.7}, {"step": "CNC(CH2)NC* → CH2CNC* + CN*", "times": "2", "rev-vdW-DF2": [0.17, 1.08, 2.7, 4.6, 6.0], "r²SCAN+rVV10": [0.11, 1.14, 2.1, 4.1, 5.6], "optB88-vdW": [0.14, 1.07, 2.8, 4.7, 6.1], "RPBE": [0.07, 1.06, 2.9, 4.8, 6.2], "bonds_at_the_saddle": "N–C 2.01 Å", "log10_prefactor": 14.1}, {"step": "CH2CNC* → CH2C* + CN*", "times": "2", "rev-vdW-DF2": [-0.73, 0.45, 9.0, 9.8, 10.4], "r²SCAN+rVV10": [-0.88, 0.46, 8.9, 9.7, 10.3], "optB88-vdW": [-0.78, 0.44, 9.1, 9.9, 10.4], "RPBE": [-0.82, 0.43, 9.2, 10.0, 10.5], "bonds_at_the_saddle": "N–C 1.83 Å", "log10_prefactor": 13.8}, {"step": "Ru(CO)* → Ru* + CO*", "rev-vdW-DF2": [-0.19, 0.27, 10.0, 10.5, 10.9], "r²SCAN+rVV10": [-0.21, 0.27, 9.9, 10.5, 10.8], "optB88-vdW": [-0.22, 0.26, 10.1, 10.5, 10.9], "RPBE": [-0.22, 0.31, 9.6, 10.2, 10.6], "bonds_at_the_saddle": "Ru–C 2.84 Å", "log10_prefactor": 12.9}, {"step": "CH2C* → CHC* + H*", "times": "2", "rev-vdW-DF2": [-0.1, 0.81, 6.2, 7.5, 8.4], "r²SCAN+rVV10": [-0.18, 0.77, 6.6, 7.8, 8.7], "optB88-vdW": [0.03, 0.94, 4.8, 6.3, 7.4], "RPBE": [0.05, 0.93, 4.9, 6.4, 7.4], "bonds_at_the_saddle": "C–H 1.48 Å", "log10_prefactor": 14.6}, {"step": "CN* + H* → HCN*", "times": "4", "rev-vdW-DF2": [0.1, 0.85, 4.3, 5.9, 7.0], "r²SCAN+rVV10": [0.2, 0.9, 3.7, 5.4, 6.6], "optB88-vdW": [0.11, 0.86, 4.2, 5.8, 6.9], "RPBE": [0.16, 0.84, 4.4, 6.0, 7.1], "bonds_at_the_saddle": "C–H 1.47 Å", "log10_prefactor": 13.4}, {"step": "HCN* → HCN(g)", "times": "4", "rev-vdW-DF2": [2.05, 2.05, -4.6, -0.9, 1.7], "r²SCAN+rVV10": [2.3, 2.3, -7.3, -3.1, -0.2], "optB88-vdW": [1.86, 1.86, -2.7, 0.7, 3.1], "RPBE": [1.21, 1.21, 4.3, 6.4, 8.0], "log10_prefactor": 17.1}, {"step": "CO* → CO(g)", "times": "2", "rev-vdW-DF2": [2.03, 2.03, -5.3, -1.7, 0.8], "r²SCAN+rVV10": [2.22, 2.22, -7.3, -3.4, -0.6], "optB88-vdW": [1.99, 1.99, -4.8, -1.3, 1.1], "RPBE": [1.65, 1.65, -1.2, 1.7, 3.7], "log10_prefactor": 16.2}, {"step": "2 H* → H2*, with no saddle by assumption", "times": "6", "note": "Many starts of H2* fell apart as they relaxed on the learned potential PET-MAD, so the simulation lets it split and rejoin with no saddle, beside any path that has one. DFT didn't test that.", "reaction_energy_eV": {"rev-vdW-DF2": 0.71, "r²SCAN+rVV10": 0.77, "optB88-vdW": 0.67, "RPBE": 0.66}}, {"step": "H2* → H2(g)", "times": "6", "rev-vdW-DF2": [0.52, 0.52, 9.1, 9.9, 10.5], "r²SCAN+rVV10": [0.69, 0.69, 7.3, 8.5, 9.3], "optB88-vdW": [0.44, 0.44, 9.9, 10.6, 11.1], "RPBE": [0.28, 0.28, 11.6, 12.0, 12.3], "log10_prefactor": 14.5}, {"step": "Ru* → Ru(s)", "reaction_energy_eV": {"rev-vdW-DF2": -1.34, "r²SCAN+rVV10": -1.37, "optB88-vdW": -1.26, "RPBE": -1.24}}]}, {"dose": "NH3", "sum": "4 NH3(g) + 2 CHC* → 4 HCN(g) + 5 H2(g)", "steps": [{"step": "NH3(g) → NH3*", "times": "4", "rev-vdW-DF2": [-1.19, 0.0, 5.3, 5.2, 5.2], "r²SCAN+rVV10": [-1.3, 0.0, 5.3, 5.2, 5.2], "optB88-vdW": [-1.17, 0.0, 5.3, 5.2, 5.2], "RPBE": [-0.64, 0.0, 5.3, 5.2, 5.2]}, {"step": "CHC* → CH* + C*", "times": "2", "rev-vdW-DF2": [-0.3, 1.04, 2.1, 3.9, 5.3], "r²SCAN+rVV10": [-0.41, 1.07, 1.8, 3.7, 5.1], "optB88-vdW": [-0.32, 1.03, 2.2, 4.0, 5.4], "RPBE": [-0.26, 1.05, 2.0, 3.9, 5.2], "bonds_at_the_saddle": "C–C 2.12 Å", "log10_prefactor": 13.1}, {"step": "NH3* → NH2* + H*", "times": "4", "rev-vdW-DF2": [-0.18, 1.21, 1.0, 3.0, 4.4], "r²SCAN+rVV10": [-0.24, 1.24, 0.7, 2.8, 4.2], "optB88-vdW": [-0.12, 1.27, 0.4, 2.5, 3.9], "RPBE": [-0.01, 1.36, -0.6, 1.7, 3.2], "bonds_at_the_saddle": "N–H 1.42 Å", "log10_prefactor": 13.7}, {"step": "NH2* → NH* + H*", "times": "4", "rev-vdW-DF2": [-0.68, 0.69, 7.2, 8.2, 9.0], "r²SCAN+rVV10": [-0.77, 0.69, 7.2, 8.2, 9.0], "optB88-vdW": [-0.62, 0.75, 6.6, 7.7, 8.5], "RPBE": [-0.55, 0.79, 6.1, 7.3, 8.2], "bonds_at_the_saddle": "N–H 1.36 Å", "log10_prefactor": 14.3}, {"step": "NH* → H* + N*", "times": "4", "rev-vdW-DF2": [-0.18, 1.07, 3.3, 5.1, 6.3], "r²SCAN+rVV10": [-0.25, 1.1, 3.0, 4.8, 6.1], "optB88-vdW": [-0.13, 1.12, 2.9, 4.7, 6.0], "RPBE": [-0.15, 1.09, 3.2, 5.0, 6.2], "bonds_at_the_saddle": "N–H 1.44 Å", "log10_prefactor": 14.5}, {"step": "C* + H* → CH*", "times": "2", "rev-vdW-DF2": [-0.05, 0.79, 4.9, 6.4, 7.5], "r²SCAN+rVV10": [0.04, 0.86, 4.2, 5.8, 7.0], "optB88-vdW": [-0.11, 0.79, 5.0, 6.4, 7.5], "RPBE": [-0.12, 0.78, 5.1, 6.6, 7.6], "bonds_at_the_saddle": "C–H 1.62 Å", "log10_prefactor": 13.4}, {"step": "CH* + N* → HCN*", "times": "4", "rev-vdW-DF2": [1.1, 1.74, -5.2, -1.9, 0.4], "r²SCAN+rVV10": [1.22, 1.9, -6.9, -3.3, -0.8], "optB88-vdW": [1.12, 1.76, -5.4, -2.1, 0.2], "RPBE": [1.07, 1.7, -4.8, -1.6, 0.6], "bonds_at_the_saddle": "C–N 1.88 Å", "log10_prefactor": 13.4}, {"step": "HCN* → HCN(g)", "times": "4", "values": "as above"}, {"step": "2 H* → H2*, with no saddle by assumption", "times": "5", "values": "as above"}, {"step": "H2* → H2(g)", "times": "5", "values": "as above"}]}]}, "competing_reactions": {"fastest_steps_of_each_reactant_and_ligand": {"Ru(Me-amd)2(CO)2*": [{"step": "Ru(Me-amd)2(CO)2* → Ru(Me-amd)(CO)2* + Me-amd*", "values": "as above"}, {"step": "Ru(Me-amd)2(CO)2* → Ru(Me-amd)2(CO)* + CO*", "rev-vdW-DF2": [-0.34, 0.25, 10.2, 10.6, 10.9], "r²SCAN+rVV10": [-0.25, 0.33, 9.3, 9.9, 10.3], "optB88-vdW": [-0.28, 0.25, 10.2, 10.6, 10.9], "RPBE": [-0.29, 0.36, 9.1, 9.7, 10.1], "bonds_at_the_saddle": "Ru–C 2.19 Å", "log10_prefactor": 12.8}, {"step": "Ru(Me-amd)2(CO)2* → Ru(CH3NC(CH3)NCH2)(Me-amd)(CO)2* + H*", "rev-vdW-DF2": [-0.48, 0.41, 9.9, 10.5, 10.9], "r²SCAN+rVV10": [-0.49, 0.45, 9.4, 10.1, 10.6], "optB88-vdW": [-0.4, 0.49, 9.0, 9.7, 10.3], "RPBE": [-0.42, 0.46, 9.3, 10.0, 10.5], "bonds_at_the_saddle": "C–H 1.45 Å", "log10_prefactor": 14.1}, {"step": "Ru(Me-amd)2(CO)2* → Ru(Me-amd)2(CO)2(g)", "rev-vdW-DF2": [4.72, 4.72, -25.3, -16.6, -10.4], "r²SCAN+rVV10": [5.53, 5.53, -33.9, -23.7, -16.5], "optB88-vdW": [4.61, 4.61, -24.2, -15.6, -9.6], "RPBE": [0.78, 0.78, 13.0, 13.1, 13.1], "log10_prefactor": 24.9}], "NH3*": [{"step": "NH3* → NH3(g)", "rev-vdW-DF2": [1.19, 1.19, 3.7, 5.6, 7.0], "r²SCAN+rVV10": [1.3, 1.3, 2.4, 4.6, 6.1], "optB88-vdW": [1.17, 1.17, 3.9, 5.8, 7.2], "RPBE": [0.64, 0.64, 9.5, 10.4, 11.1], "log10_prefactor": 16.1}, {"step": "Me-amd* + NH3* → HMe-amd* + NH2*", "rev-vdW-DF2": [0.17, 0.74, 4.0, 5.2, 6.0], "r²SCAN+rVV10": [0.17, 0.78, 3.7, 4.8, 5.7], "optB88-vdW": [0.23, 0.78, 3.6, 4.8, 5.6], "RPBE": [0.41, 1.0, 1.3, 2.9, 4.0], "bonds_at_the_saddle": "N–H 1.48 Å, N–H 1.16 Å", "log10_prefactor": 11.7}, {"step": "NH3* + O* → NH2* + OH*", "rev-vdW-DF2": [0.55, 1.15, 1.0, 3.0, 4.4], "r²SCAN+rVV10": [0.57, 1.22, 0.3, 2.4, 3.9], "optB88-vdW": [0.58, 1.14, 1.1, 3.1, 4.5], "RPBE": [0.66, 1.13, 1.2, 3.2, 4.6], "bonds_at_the_saddle": "N–H 2.07 Å, H–O 0.99 Å", "log10_prefactor": 13.1}, {"step": "NH3* → NH2* + H*", "values": "as above"}], "Me-amd*": [{"step": "Me-amd* → CH3NC(CH3)NCH2* + H*", "values": "as above"}, {"step": "Me-amd* + NH3* → HMe-amd* + NH2*", "values": "as above"}], "CO*": [{"step": "CO* → CO(g)", "values": "as above"}, {"step": "CO* → C* + O*", "rev-vdW-DF2": [-0.25, 2.03, -8.7, -5.1, -2.5], "r²SCAN+rVV10": [-0.44, 2.07, -9.1, -5.4, -2.8], "optB88-vdW": [-0.18, 2.13, -9.8, -5.9, -3.2], "RPBE": [0.21, 2.42, -12.9, -8.5, -5.4], "bonds_at_the_saddle": "C–O 1.77 Å", "log10_prefactor": 12.8}]}, "the_precursor_alone": {"about": "One dose and purge of the precursor on the clean face at 400 °C, in rev-vdW-DF2's simulation.", "gases_given_off_less_taken_up_per_nm2": {"H2(g)": 21, "HCN(g)": 12, "CO(g)": 6.1, "Ru(Me-amd)2(CO)2(g)": -3.0, "C2H2(g)": 0.016}, "left_on_each_nm2": {"C2*": 5.8, "C*": 0.15, "CHC*": 0.15, "CH*": 0.098}, "one_of_its_routes": "Ru(Me-amd)2(CO)2(g) → Ru(s) + 4 HCN(g) + 2 CO(g) + 7 H2(g) + 2 C2*", "steps": [{"step": "Ru(Me-amd)2(CO)2(g) → Ru(Me-amd)2(CO)2*", "values": "as above"}, {"step": "Ru(Me-amd)2(CO)2* → Ru(Me-amd)(CO)2* + Me-amd*", "values": "as above"}, {"step": "Ru(Me-amd)(CO)2* → Ru(Me-amd)(CO)* + CO*", "values": "as above"}, {"step": "Ru(Me-amd)(CO)* → Ru(CO)* + Me-amd*", "values": "as above"}, {"step": "Me-amd* → CH3NC(CH3)NCH2* + H*", "times": "2", "values": "as above"}, {"step": "CH3NC(CH3)NCH2* → CH3NC(CH3)NCH* + H*", "times": "2", "values": "as above"}, {"step": "CH3NC(CH3)NCH* → CH3NC(CH3)NC* + H*", "times": "2", "values": "as above"}, {"step": "CH3NC(CH3)NC* → CH2NC(CH3)NC* + H*", "times": "2", "values": "as above"}, {"step": "CH2NC(CH3)NC* → CHNC(CH3)NC* + H*", "times": "2", "values": "as above"}, {"step": "CHNC(CH3)NC* → CNC(CH3)NC* + H*", "times": "2", "values": "as above"}, {"step": "CNC(CH3)NC* → CNC(CH2)NC* + H*", "times": "2", "values": "as above"}, {"step": "CNC(CH2)NC* → CH2CNC* + CN*", "times": "2", "values": "as above"}, {"step": "CH2CNC* → CH2C* + CN*", "times": "2", "values": "as above"}, {"step": "Ru(CO)* → Ru* + CO*", "values": "as above"}, {"step": "CH2C* → CHC* + H*", "times": "2", "values": "as above"}, {"step": "CHC* → C2* + H*", "times": "2", "rev-vdW-DF2": [0.48, 1.31, 0.7, 2.9, 4.5], "r²SCAN+rVV10": [0.42, 1.31, 0.7, 2.9, 4.5], "optB88-vdW": [0.52, 1.35, 0.3, 2.6, 4.2], "RPBE": [0.55, 1.37, 0.0, 2.4, 4.0], "bonds_at_the_saddle": "C–H 1.60 Å", "log10_prefactor": 14.4}, {"step": "CN* + H* → HCN*", "times": "4", "values": "as above"}, {"step": "HCN* → HCN(g)", "times": "4", "values": "as above"}, {"step": "CO* → CO(g)", "times": "2", "values": "as above"}, {"step": "2 H* → H2*, with no saddle by assumption", "times": "7", "values": "as above"}, {"step": "H2* → H2(g)", "times": "7", "values": "as above"}, {"step": "Ru* → Ru(s)", "values": "as above"}]}, "by_thermodynamics": {"about": "Each reactant's most favourable overall reaction by itself or with the film, whatever its rate, among the calculated solids and this network's gases, by rev-vdW-DF2's free energy at 300 °C.", "Ru(Me-amd)2(CO)2": {"reaction": "Ru(Me-amd)2(CO)2(g) → Ru(s) + 9/2 C(s) + CO2(g) + 2 N2(g) + 9/2 CH4(g)", "electronic energy, and free energy at 200, 300 and 400 °C with each gas at 1 bar, in eV": {"rev-vdW-DF2": [-3.36, -7.7, -8.5, -9.28], "r²SCAN+rVV10": [-3.4, -7.74, -8.54, -9.33], "optB88-vdW": [-3.38, -7.72, -8.52, -9.3], "RPBE": [-4.24, -8.58, -9.38, -10.17]}, "agreement": "The functionals agree on the sign at 300 °C, where they differ by up to 0.88 eV, or 10% of its mean size."}, "NH3": {"reaction": "NH3(g) → 3/2 H2(g) + 1/2 N2(g)", "electronic energy, and free energy at 200, 300 and 400 °C with each gas at 1 bar, in eV": {"rev-vdW-DF2": [0.84, -0.01, -0.12, -0.24], "r²SCAN+rVV10": [0.99, 0.14, 0.03, -0.09], "optB88-vdW": [0.77, -0.08, -0.19, -0.31], "RPBE": [0.8, -0.05, -0.16, -0.28]}, "agreement": "The functionals disagree on the sign at 300 °C, where they differ by up to 0.22 eV, or 176% of its mean size."}}, "decomposition_in_the_gas": {"method": "Single points in Gaussian bases in our DFT code, on PBE0-D3(BJ) structures, for the single steps that a search with the learned potential OrbMol-v2 found likeliest. Saddles have transition-state theory's rates, and bonds that break without one a ceiling, from rejoining at every collision. The rates are for 10 Pa of the vapour in 100 Pa of N2, and are forward ones alone, so less is lost where the products rejoin. Surfaces, chains and routes of several steps aren't counted, and can be far faster. Against 5 measured rates of silanes' and aluminium alkyls' eliminations at high pressure, the rates were off by a mean factor of 18.1 in ωB97M-V, 19.8 in PBE0-D3(BJ) and 86.0 in r²SCAN-D4. As free-energy barriers, in ωB97M-V, 8 differences between them of over 0.2 eV (0.68 on average) were 29% off, and 100% had the right sign. So ωB97M-V missed our pass mark (tenfold, with differences under 50% off and 85% right in sign). No transition metal's rate was checked, nor the slowing at low pressure. These rates aren't in the simulation.", "Ru(Me-amd)2(CO)2": {"fastest_at_400_°C": "Ru(Me-amd)2(CO)2 → Ru(Me-amd)2(CO) + CO", "log10 of a ceiling on the calculated channels' forward rate per second at 200, 300 and 400 °C": {"ωB97M-V": [0.5, 3.6, 5.7], "PBE0-D3(BJ)": [-1.7, 1.6, 4.0], "r²SCAN-D4": [-1.7, 2.1, 3.8], "ωB97M(2)": [-1.5, 2.0, 4.4], "CCSD(T)": [-0.5, 2.7, 5.0]}}, "NH3": {"fastest_at_400_°C": "NH3 → NH2 + H", "log10 of a ceiling on the calculated channels' forward rate per second at 200, 300 and 400 °C": {"ωB97M-V": [-38.2, -29.6, -23.6], "PBE0-D3(BJ)": [-36.8, -28.6, -22.7], "r²SCAN-D4": [-36.3, -28.1, -22.3], "ωB97M(2)": [-38.4, -29.8, -23.8], "CCSD(T)": [-37.9, -29.4, -23.5]}}}}, "simulated_growth": {"about": "Simulated every 25 °C. Growth is the metal's atoms a nm² in the last cycle, and counts from 0.15. It's unlimited, as in chemical vapour deposition, if it's over 30 or if a dose of the precursor by itself still deposits over a quarter as much after 200 to 1,900 s of it, on the shared steps, which lack any traps or routes that this cycle's add. That deposit may then still be changing, by tenfold or more. What one reactant deposits otherwise is named at about that share, and etching is a net loss of the metal. Such rates assume an endless supply of gas. Self-limited growth needn't be saturated, since the cycle may clear the residues that stop a reactant by itself. A window is where growth is self-limited, the metal's share of the deposit is within 9 at.% of the film's, the precursor doesn't go on depositing with its residues, and no foreign solid is named. One is named only if it's favoured at the end of every dose (in unlimited growth, of the precursor's), among the elements and the incomplete set of compounds, nearly all binary, that were calculated. The face also has to hold over one atom a nm² of each of its foreign elements, even if only in whole ligands, so a solid may be favoured within a window too. Of several, the one that gains most for each of its atoms is named, though another may be more stable. Wherever growth passed those tests as self-limited, up to five cycles were also run with the precursor's dose 100 times as long, and likewise with that of any co-reactant with Al or Zn. The precursor's part of a deposit is its metal, and that co-reactant's is all the rest. Unless that part was then under 4.5 atoms a nm², or under 7.5 times the usual growth, whole runs followed with the dose 10 and 100 times as long, and one that swings gives its mean. A rise from one length to the next is steep if each usual dose's length adds over 0.15 atoms a nm², and over a quarter of the usual growth. Growth doesn't count as self-limited where that part passes 45 atoms a nm² (80 for the precursor on a metal, with a co-reactant of Si or B, or with one of Al or Zn where the precursor alone deposits under 0.15) with or after a steep rise, even if it then levels off. Where the hundredfold dose gave under 45, but over 13.5 and over 22.5 times the usual growth, a dose 1,000 times as long was run too, which counts only if its own rise is steep. All those runs start from the clean face, which a longer dose can poison sooner, so a rise can be missed. The amounts are given up to 400 °C, and not for the further runs. All four functionals put every checked deposition from a halide, a carbonyl or RuO4 too far uphill, by about half of its enthalpy's mean size, so a lack of growth, or etching, may be false even where they agree.", "doubt": "As the precursor lands, a ligand already lets go of much of its hold on the metal, so its binding includes that, and its first barriers aren't those of the whole molecule. Whether a search finds such a form is partly chance, and can make similar precursors' binding differ by over 2 eV. The precursor's carbon has no sink in the model's main runs, so any that stays shuts the face, and limits the growth by assumption. A lack of deposition by the precursor alone, or a window's upper end, is therefore no sign that it's stable. In the other limit, if its carbon can also become graphite with no barrier, which may be too easy, the precursor alone first goes on depositing at 175 °C in rev-vdW-DF2. Only bare C atoms and chains become graphite, so any other fragments can jam the face, and delay that by over 100 K. Whether rev-vdW-DF2 has a window rests on which adsorbates are assumed to crowd each other.", "rev-vdW-DF2": {"outcomes": {"50 to 175 °C": "no growth of Ru, with solid C favoured", "200 to 275 °C": "self-limited growth, with solid C favoured", "300 to 650 °C": "self-limited growth"}, "°C": [100, 150, 200, 250, 300, 350, 400], "Ru in a cycle": [0, 0.02, 0.46, 2.4, 3.8, 3.9, 3.8], "Ru from the precursor alone, with no sink for its carbon": [0, 0.017, 0, 0, 0, 0, 0], "Ru from the precursor alone, if its residues can form solids, and its carbon graphite, with no barrier": [0, 0.079, 0.54, 6.2, 36, 13, 52], "C left in broken ligands by its first dose": [12, 14, 12, 13, 13, 12, 12], "at_175_°C_where_the_cycles_give_no_growth": {"left_on_each_nm2": {"CH*": 11, "N*": 6.2, "CHC*": 1.1, "H*": 0.15}, "most_limiting_step": "NH3* + N* → NH2* + NH*, in the dose and purge of NH3. Its barrier on the bare face is 1.21 eV. Made ten times faster both ways, it raises the growth a few cycles later from 0.11 to 0.38, the most of 25 tried that pile up no residue. Over the last 20 of 200 more cycles the mean growth is 0.39 with that haste, and 0.11 without."}}, "r²SCAN+rVV10": {"outcomes": {"50 to 200 °C": "no growth of Ru, with solid C favoured", "225 to 325 °C": "self-limited growth, with solid C favoured", "350 to 650 °C": "self-limited growth"}, "°C": [100, 150, 200, 250, 300, 350, 400], "Ru in a cycle": [0, 0, 0.068, 1.1, 3.6, 4.0, 4.0], "Ru from the precursor alone, with no sink for its carbon": [0, 0, 0.011, 0, 0, 0, 0], "Ru from the precursor alone, if its residues can form solids, and its carbon graphite, with no barrier": [0, 0, 0.25, 0.6, 3.6, 13, 56], "C left in broken ligands by its first dose": [12, 12, 15, 12, 13, 13, 12], "at_200_°C_where_the_cycles_give_no_growth": {"left_on_each_nm2": {"CH*": 8.6, "N*": 6.6, "CNC(CH2)NC*": 1.1, "H*": 0.85}, "most_limiting_step": "CH* + N* → HCN*, in the dose and purge of NH3. Its barrier on the bare face is 1.90 eV. Made ten times faster both ways, it raises the growth a few cycles later from 0.068 to 0.29, the most of 22 tried that pile up no residue. Over the last 20 of 200 more cycles the mean growth is 0.29 with that haste, and 0.068 without."}}, "optB88-vdW": {"outcomes": {"50 to 175 °C": "no growth of Ru, with solid C favoured", "200 to 300 °C": "self-limited growth, with solid C favoured", "325 to 650 °C": "self-limited growth"}, "°C": [100, 150, 200, 250, 300, 350, 400], "Ru in a cycle": [0, 0.017, 0.29, 1.7, 3.5, 3.8, 3.7], "Ru from the precursor alone, with no sink for its carbon": [0, 0.0065, 0, 0, 0, 0, 0], "Ru from the precursor alone, if its residues can form solids, and its carbon graphite, with no barrier": [0, 0.017, 0.71, 3.5, 60, 620, 3600], "C left in broken ligands by its first dose": [12, 15, 9.5, 13, 12, 12, 12], "at_175_°C_where_the_cycles_give_no_growth": {"left_on_each_nm2": {"CH*": 9.1, "N*": 6.1, "CHC*": 1.4, "CNC(CH3)NC*": 0.2}, "most_limiting_step": "CH* + N* → HCN*, in the dose and purge of NH3. Its barrier on the bare face is 1.76 eV. Made ten times faster both ways, it raises the growth a few cycles later from 0.073 to 0.24, the most of 24 tried that pile up no residue. Over the last 20 of 200 more cycles the mean growth is 0.24 with that haste, and 0.073 without."}}, "RPBE": {"outcomes": {"50 °C": "no growth of Ru", "75 to 350 °C": "no growth of Ru, with solid C favoured", "375 to 650 °C": "no growth of Ru"}, "°C": [100, 150, 200, 250, 300, 350, 400], "Ru in a cycle": [0, 0, 0, 0, 0, 0, 0], "Ru from the precursor alone, with no sink for its carbon": [0, 0, 0, 0, 0, 0, 0], "Ru from the precursor alone, if its residues can form solids, and its carbon graphite, with no barrier": [0, 0, 0, 0, 0, 0, 0], "C left in broken ligands by its first dose": [3.2, 3.2, 2.6, 2.3, 1.2, 0.72, 0.45], "at_400_°C_where_the_cycles_give_no_growth": {"left_on_each_nm2": {"N*": 4.0, "C*": 1.0}, "most_limiting_step": "NH3* + N* → NH2* + NH*, in the dose and purge of NH3. Its barrier on the bare face is 1.29 eV. Made ten times faster both ways, it raises the growth a few cycles later from 0.0038 to 0.013, the most of 28 tried that pile up no residue. Over the last 20 of 200 more cycles the mean growth is 0.013 with that haste, and 0.0038 without."}}, "rev-vdW-DF2, if every adsorbate crowds every other": {"50 to 500 °C": "no growth of Ru, with solid C favoured", "525 to 550 °C": "self-limited growth, with solid C favoured", "575 to 650 °C": "self-limited growth"}}, "one_simulated_cycle": {"about": "Cycle 3 of rev-vdW-DF2's simulation at 350 °C, on each nm². Only the largest amounts are given.", "doses": [{"dose": "Ru(Me-amd)2(CO)2", "gases_given_off_less_taken_up": {"HCN(g)": 23, "H2(g)": 23, "CO(g)": 7.8, "Ru(Me-amd)2(CO)2(g)": -3.9, "C2H2(g)": 0.007}, "left_after_its_purge": {"C2*": 4.7, "N*": 3.8, "CHC*": 0.97, "CH*": 0.64, "C*": 0.12}}, {"dose": "NH3", "gases_given_off_less_taken_up": {"H2(g)": 20, "NH3(g)": -16, "HCN(g)": 8.2, "N2(g)": 0.058}, "left_after_its_purge": {"N*": 7.3, "CN*": 3.9}}]}, "simulated_window_up_to_400_°C": {"rev-vdW-DF2": "300 to 400 °C", "r²SCAN+rVV10": "350 to 400 °C", "optB88-vdW": "325 to 400 °C", "RPBE": "none", "agreement": "The functionals disagree on whether there is one.", "rev-vdW-DF2, if every adsorbate crowds every other": "none", "what the precursor's own deposition leaves of each window if its carbon can also become graphite with no barrier": {"rev-vdW-DF2": "none", "r²SCAN+rVV10": "none", "optB88-vdW": "none"}, "caveat": "Within rev-vdW-DF2's window, a long dose of the precursor by itself favours solid C. It might go on decomposing on that solid, which the model can't show, so a real window may end far lower.", "solids_within_a_cycle": "At 350 °C rev-vdW-DF2 favours solid C after Ru(Me-amd)2(CO)2, by 1.01 eV an atom. The model keeps such atoms on top, for another dose to remove, so a real film may be less pure, or that solid.", "self-limited growth, without the window's other conditions": {"rev-vdW-DF2": "200 to 400 °C", "r²SCAN+rVV10": "225 to 400 °C", "optB88-vdW": "200 to 400 °C", "RPBE": "none"}}}